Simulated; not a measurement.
{"step": "Al(CH3)I2* → AlI2* + CH3*", "face": "Al₃Sc(111)", "about": "Part of a network of reactions for the thermal atomic layer deposition of Al3Sc on itself. The slab was cut from the crystal at rev-vdW-DF2's lattice (a = 4.094 Å), and is 7.3 Å thick, with its lowest 50% of atoms held and Al and Sc outermost. In rev-vdW-DF2 it had the lowest surface energy of 9 endings of 5 low-index faces that aren't polar, each in its smallest cell, at chemical potentials midway between those of the film's equilibria with its two neighbouring solids. In rev-vdW-DF2's tests of this slab with Cl, CO and an adatom, a finer k-mesh than the energies' moved an energy of adsorption by up to 0.03 eV (2.3%), a wider cell (where the site was the same) by 0.04 eV (2.8%), and more held layers by 0.11 eV (7.6%), where the percentages are of those energies' mean size.", "method": "Plane-wave PAW DFT in our DFT code. rev-vdW-DF2 made the structures and vibrations, from starts that learned potentials proposed, and r²SCAN+rVV10, optB88-vdW and RPBE are single points on those structures. optB88-vdW is close kin to rev-vdW-DF2, so their agreement shows little, and RPBE has no dispersion, so it binds large fragments too weakly. A star marks what is adsorbed. Each fragment is alone in its cell on a clean face, where a film that grows is crowded and rough. Energies are electronic, with no zero-point energy unless they say so. The slab is Al48Sc16, with its lowest 32 atoms held, in a cell of 1.16 nm² by 25 Å, with a dipole correction. Its k-mesh is 2×2 shifted for structures and 3×3 shifted for energies, which are extrapolated from a Gaussian smearing of 0.2 eV. Each energy had a search for lower electronic states. rev-vdW-DF2's also tested for a magnet, and the other methods have spin only where it found one. Wavenumbers are with the slab held still, so by the reduced mass the stretch of a bond to one of its atoms is too low, by up to about half where that atom is much the lighter. Reactants and products are each at their lowest found, and apart, from runs that aren't among those timed here. Free molecules and solids were relaxed in rev-vdW-DF2 too, in cells and meshes of their own, and each method has one cutoff for them and the slab. Atoms count as bonded within 1.22 times the sum of their covalent radii plus 0.1 Å, and hollows of different stacking aren't told apart.", "search": "The learned potential PET-MAD began 18 scans and 40 guesses with the bonds half made, and refined the lowest, which it also tried at 24 other places. Another learned potential climbed from 32 copies of the lowest tops. DFT tried 4 of the lowest paths, and a lower one may exist. Moves between sites and conformers are taken to be faster than the step. One calculator jumped between all these structures, which is the likely cause of any warning on its trajectory's energy.", "known_errors": ["Against 15 barriers of small molecules on Ru, Rh, Ir and NiAl, derived from measurements (three are those of functionals that match molecular beams, one of them RPBE), the mean absolute error was 0.41 eV (46% of the mean size) in rev-vdW-DF2, 0.50 (55%) in r²SCAN+rVV10, 0.35 (39%) in optB88-vdW and 0.16 (18%) in RPBE. On average rev-vdW-DF2 put the 7 from the gas 0.56 eV (77%) too low, the 5 splittings on the surface 0.29 eV (31%) too low and the 3 recombinations 0.28 eV (22%) too high. In rev-vdW-DF2, 29 differences between them of over 0.2 eV (0.87 on average) were 58% off, and 86% had the right sign. So rev-vdW-DF2 missed our pass mark (0.2 eV and 25%, with differences under 50% off and 85% right in sign). RPBE met it. Trends between faces are barely tested. No measured case had a halogen, a precursor or a large ligand, or was on Mo or a silicide.", "In all 26 whole reactions that were checked against tabulated enthalpies (of metal halides, carbonyls and RuO₄), all four methods put the way from the gaseous precursor to the film too far uphill, by a mean 1.6 to 1.9 eV a molecule (47% to 57% of the mean size). Their spread doesn't show this error, and how it's shared among the steps is unknown.", "A random 162 steps were searched again on PET-MAD alone, about three times as hard and from another seed. In rev-vdW-DF2 its top was over 0.1 eV lower (about 14% of a typical barrier) in 24, and that much higher in 11. Only 10 of the lower ones were converged saddles that lead to the products, and those were at most 0.5 eV lower.", "As a test of the program alone, VASP made r²SCAN+rVV10 single points on the same structures for 1099 steps of smaller fragments without spin. Its barriers differed from our DFT code's by a mean 0.004 eV (0.6% of their mean size), and by at most 0.03."], "outcome": "The top is a saddle that was converged on DFT's forces, with a negative curvature along its mode. DFT relaxations from its two sides gave the structures before and after it. Those could stop at 0.05 eV/Å, so either may be a shelf and no true minimum.", "top_above_the_reactants_eV": {"rev-vdW-DF2": 0.99, "r²SCAN+rVV10": 0.97, "optB88-vdW": 1.0, "RPBE": 1.09, "range": "0.12 eV, 12% of their mean size (0.03 eV without RPBE)"}, "top_above_the_free_molecule_eV": {"rev-vdW-DF2": -1.23, "r²SCAN+rVV10": -1.29, "optB88-vdW": -1.23, "RPBE": -0.03, "range": "1.26 eV, 133% of their mean size (0.06 eV without RPBE)", "signs": "too near zero to tell"}, "reaction_energy_eV": {"rev-vdW-DF2": 0.43, "r²SCAN+rVV10": 0.4, "optB88-vdW": 0.44, "RPBE": 0.51, "range": "0.11 eV, 25% of their mean size (0.04 eV without RPBE)", "signs": "agree"}, "rates": {"about": "By transition-state theory, at kT/h over the highest in free energy of the top and the two sides, with no tunnelling, diffusion or count of equivalent paths. Where two fragments meet, a constant is per site, and is to be multiplied by both coverages. The adsorbate's atoms vibrate harmonically on a rigid slab, with imaginary modes and those under 50 cm⁻¹ raised to that, which understates the entropy of what is loosely bound.", "°C": [200, 300, 400], "forward": {"rev-vdW-DF2_zero_point_change_to_the_top_eV": -0.03, "rev-vdW-DF2_prefactor_over_the_top_at_300_°C_per_s": "9.5e+11", "log10_rate_constant_per_s": {"rev-vdW-DF2": [1.8, 3.6, 4.8], "r²SCAN+rVV10": [2.0, 3.7, 4.9], "optB88-vdW": [1.7, 3.5, 4.7], "RPBE": [0.7, 2.7, 4.0], "range": [1.3, 1.0, 0.9], "range_without_RPBE": [0.3, 0.2, 0.2]}}, "backward": {"rev-vdW-DF2_zero_point_change_to_the_top_eV": -0.02, "rev-vdW-DF2_prefactor_over_the_top_at_300_°C_per_s": "3.2e+12", "log10_rate_constant_per_s": {"rev-vdW-DF2": [6.7, 7.8, 8.5], "r²SCAN+rVV10": [6.7, 7.7, 8.5], "optB88-vdW": [6.8, 7.8, 8.5], "RPBE": [6.6, 7.7, 8.4], "range": [0.2, 0.1, 0.1], "range_without_RPBE": [0.1, 0.1, 0.0]}}, "from_the_gas": {"about": "Of an ideal gas that is trapped at every collision, and then either leaves or takes this step, on 15 sites a nm².", "collisions_per_site_and_s_at_10_Pa": [4700.0, 4300.0, 3900.0], "log10_chance_per_collision": {"rev-vdW-DF2": [0.0, 0.0, 0.0], "r²SCAN+rVV10": [0.0, 0.0, 0.0], "optB88-vdW": [0.0, 0.0, 0.0], "RPBE": [-5.4, -5.3, -5.3], "range": [5.4, 5.3, 5.3], "range_without_RPBE": [0.0, 0.0, 0.0]}}}, "in_rev-vdW-DF2": {"apart": {"Al(CH3)I2*": "Al to 2 Al and 1 Sc; I to 1 Al and 1 Sc; I to 1 Sc", "AlI2*": "Al to 2 Al and 1 Sc; I to 1 Sc (×2)", "CH3*": "C to 1 Al and 1 Sc; H to 1 Sc"}, "along_the_path": {"before": {"eV_against_the_top_on_the_structures_mesh": -1.03, "parting_Al1–C2_Å": 1.97, "bonded": "Al to 2 Al and 1 Sc; I to 1 Al and 1 Sc; I to 1 Sc"}, "top": {"eV_against_the_top_on_the_structures_mesh": 0.0, "parting_Al1–C2_Å": 2.5, "bonded": "Al to 2 Al and 1 Sc; C to 1 Al; H to 1 Sc; I to 1 Sc (×2)"}, "after": {"eV_against_the_top_on_the_structures_mesh": -0.49, "parting_Al1–C2_Å": 4.45, "bonded": "Al to 2 Al and 1 Sc; C to 1 Al and 1 Sc; H to 1 Sc; I to 1 Sc (×2)"}}, "at_the_top": {"bonds_to_the_slab_Å": {"Al1–Al(s)": [2.56, 2.71], "Al1–Sc(s)": [2.99], "C2–Al(s)": [2.19], "H5–Sc(s)": [2.27], "I6–Sc(s)": [3.33], "I7–Sc(s)": [3.33]}, "own_bonds_Å": {"Al1–C2": 2.5, "C2–H3": 1.1, "C2–H4": 1.12, "C2–H5": 1.12, "Al1–I6": 2.64, "Al1–I7": 2.57}, "bader_charge_e": -1.29, "bader_charges_e": {"Al1": 0.9, "C2": -0.76, "H3": 0.04, "H4": -0.03, "H5": -0.05, "I6": -0.68, "I7": -0.7}, "work_function_eV": {"clean": 4.43, "with_it": 4.37}, "d_band_centre_of_the_bonded_atoms_when_clean_eV": 1.95, "largest_move_of_a_slab_atom_Å": 0.35, "wavenumbers_cm-1": "162i 25 31 34 43 52 94 157 175 230 290 321 328 591 651 1233 1337 1395 2733 2795 2974", "structure_Å": "Al1 0.00 0.00 1.92; C2 -2.21 -1.18 1.97; H3 -2.86 -0.44 2.46; H4 -1.43 -1.46 2.72; H5 -2.78 -2.15 1.98; I6 1.52 -1.87 3.00; I7 -0.48 2.13 3.27; Sc(s) -0.35 2.22 -0.05; Al(s) -1.92 -0.24 0.01; Al(s) 1.24 -0.17 -0.32; Sc(s) -3.23 -2.75 -0.15; Sc(s) 2.51 -2.74 -0.06"}}, "notes": ["No barrier was sought between the gas and its adsorbed state."], "run_times": ["a search for a fragment's poses with the learned potential PET-MAD (71 atoms): 455 s on 16 vCPUs (AMD EPYC).", "a search for a step's saddles with the learned potential PET-MAD (71 atoms): 560 s on 16 vCPUs (AMD EPYC).", "rev-vdW-DF2 search for a saddle and its ends in our DFT code, with the learned potential PET-MAD choosing the steps, 2 runs (71 atoms): 537 to 968 s each on 16 vCPUs (AMD EPYC).", "rev-vdW-DF2 relaxation of a slab in our DFT code (64 atoms): 17 s on 16 vCPUs (AMD EPYC).", "rev-vdW-DF2 single point on a slab in our DFT code, with a search for lower electronic states, 3 runs (64 to 71 atoms): 14 to 261 s each on 16 vCPUs (AMD EPYC).", "r²SCAN+rVV10 single point on a slab in our DFT code, with a search for lower electronic states, 2 runs (64 to 71 atoms): 59 to 130 s each on 16 vCPUs (AMD EPYC).", "optB88-vdW single point on a slab in our DFT code, with a search for lower electronic states, 2 runs (64 to 71 atoms): 23 to 56 s each on 16 vCPUs (AMD EPYC).", "RPBE single point on a slab in our DFT code, with a search for lower electronic states, 2 runs (64 to 71 atoms): 12 to 42 s each on 16 vCPUs (AMD EPYC).", "searches for saddles and their ends with a learned potential, and not DFT (71 atoms): 29 s on one shared H100.", "rev-vdW-DF2 force constants of an adsorbate by finite differences in our DFT code, 2 runs (71 atoms): 179 to 338 s each on 16 vCPUs (AMD EPYC)."]}